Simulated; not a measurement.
{"formula": "RuOsSb4", "space_group": "P2/m", "property": "Mössbauer parameters", "of": {"nucleus": "99Ru"}, "method": {"name": "r²SCAN", "program": "dft", "known_error": "In our tests its isomer shifts missed 11 measured ones by 0.06 mm/s on average, of a range of 1.9."}, "notes": ["The parameters are for atoms at rest. Velocities are for the γ ray of 89.4 keV. The coupling is eQVzz, for the excited level's tabulated quadrupole moment Q of +231 mb (Stone, IAEA, INDC(NDS)-0833, 2021).", "The isomer shift is against Ru metal, from the density at the nucleus by a straight line that is fitted to the measured shifts of 11 sites. Four of those are complex ions, which we calculated in salts of our own choice. We haven't compared this nucleus's calculated couplings with measured ones.", "Spin–orbit coupling is left out, which can move the gradients at and beside Os and Sb. In our tests it moved some heavy elements' by next to nothing, and Bi's in Bi₂Se₃ by over half."], "caution": "The crystal's structure or ground state is in some doubt; see the notes after the results.", "values": {"sites": {"Ru": {"isomer_shift_mm_per_s": -0.58, "quadrupole_coupling_mm_per_s": 1.14, "Vzz_1e21_V_per_m2": 14.7, "asymmetry": 0.79, "Vzz_axis": "along b"}}}, "structure": {"cell": {"a": 5.972, "b": 3.229, "c": 6.719, "beta": 90.07}, "sites": [["Ru", "1a", 0, 0, 0], ["Os", "1h", 0.5, 0.5, 0.5], ["Sb", "2m", 0.1819, 0, 0.6416], ["Sb", "2n", 0.3174, 0.5, 0.1408]], "relaxed_in": "r²SCAN", "starting_structure": "a calculated one from the Open Quantum Materials Database"}, "ground_state": {"method": "r²SCAN", "program": "dft", "energy_above_hull_meV_per_atom": 0, "magnetic_order": "none"}, "notes_on_the_results": {"notes": ["By Löwdin's projections, Ru's d orbitals hold 7.58 electrons, and dxy + dx²−y² − (dxz + dyz)/2 − dz² is +0.23, with z along the axis of Vzz. These counts move charge from anions to cations, so they compare only between sites with like neighbours, and to about 0.03 electron. A positive imbalance makes Vzz more positive, but uneven p orbitals, which aren't counted, often outweigh it.", "The remaining notes are on the crystal's structure and ground state.", "In r²SCAN, a gap as narrow as this crystal's is often half the real one, or less."]}, "run_times": {"this_property": ["r²SCAN single point with electric field gradients (6 atoms, 300 k-points): 21 s on 4 vCPUs (Intel Xeon).", "r²SCAN single point (6 atoms, 300 k-points): 31 s on 4 vCPUs (Intel Xeon).", "Together these used 3.5 vCPU-minutes."]}}